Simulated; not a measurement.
{"formula": "CaMg(CO3)2", "space_group": "R-3", "property": "point defect", "of": {"defect": "Li on Mg's site"}, "method": {"name": "HSE06 supercell at one k-point, with the atoms held where r²SCAN left them after a search in PBEsol, and corrected for its size", "program": "VASP 6.6.1, with our DFT code for the band gap and the permittivities, and pydefect 0.10.1 for the correction", "known_error": "Only two deep acceptors' levels were checked, which were 0.06 and 0.13 eV deeper than measured; it binds localised holes less deeply than our study in r²SCAN, by up to 2 eV in the widest gaps."}, "notes": ["Charges from +3 to −1 were calculated, in a supercell of 80 atoms whose images lie 9.6 Å apart. There, at one mean-value k-point, away from Γ, VASP relaxed 13 defect structures with PBEsol, and then, with r²SCAN, the best at each charge that the defect held. A relaxation stops, often at its first step in the second functional, once it is predicted to gain under 4 meV more in the first or 8 meV in the second, and that gain is counted. One that runs out of steps may have up to 50 meV left. The size correction (after Kumagai and Oba) uses a static permittivity of 6.4 to 8.0 by axis.", "Only the nearest neighbours are listed, so longer bonds may be left out.", "The remaining notes are on the crystal's structure and ground state.", "The gap in r²SCAN is typically 20 to 30% too narrow, by our tests."], "caution": "Some of these results are doubtful; see the notes after them.", "structure": {"cell": {"a": 4.81, "c": 15.937}, "sites": [["Ca", "3a", 0, 0, 0], ["Mg", "3b", 0, 0, 0.5], ["C", "6c", 0, 0, 0.2427], ["O", "18f", 0.0342, 0.2826, 0.2437]], "relaxed_in": "r²SCAN", "starting_structure": "a measured one from the Crystallography Open Database"}, "values": {"host_band_gap_eV": 7.21, "stable_charges": [0, -1], "further_charges_may_be_stable": true, "transition_levels": [{"charges": "0/-1", "above_valence_band_eV": 0.76, "below_conduction_band_eV": 6.45}]}, "ground_state": {"method": "r²SCAN", "program": "our DFT code", "energy_above_hull_meV_per_atom": 0, "magnetic_order": "none"}, "notes_on_the_results": {"notes": ["VASP then ran HSE06 on two of the defect's structures and on the perfect cell, with the atoms held. Those are the states that were stable in r²SCAN or might become so, and the hybrid hasn't tested any other charge. The valence-band top is the perfect cell's highest level, moved by r²SCAN's step from its k-point to the true top, and the gap of 7.2 eV is HSE06's by our DFT code.", "As the Fermi level rises through the gap, the defect's charge goes from 0 to −1. (0/−1) lies 0.76 eV above the valence-band top and 6.45 eV below the conduction-band bottom. No positive state was found to be stable in the gap (but no starting structure put a second hole into the first one's distortion).", "Counting from the valence-band top, the study from r²SCAN's energies, in the same gap, has (0/−1) at 1.88 eV. That study's energy at a charge of 0 isn't plain r²SCAN's, whose self-interaction tends to spread a carrier. The trapped hole's energy is taken from its orbital, as calculated in the same structure without that carrier.", "At a charge of −1, it has 6 O at 2.14 Å, where Mg had 6 O at 2.08 Å. At a charge of 0, with one unpaired electron and 83% of the atoms' spin on two O, it has 5 O at 1.96 to 2.23 Å, where Mg had 6 O at 2.08 Å (of which 1 O is now 2.47 Å away).", "With self-interaction taken out, the study in r²SCAN traps a hole 1.88 eV from the valence-band top, at a charge of 0. Methods can differ by half an eV or more on such a carrier, even on one structure.", "HSE06 often makes so wide a gap too narrow, by a few tenths of an eV or, in the widest, by over 2 eV, so levels may lie further from one edge or both than is given, and one just inside the true gap may be missed."]}, "run_times": {"this_property": ["Our DFT code, r²SCAN single point (10 atoms, 98 k-points): 5 s on 4 vCPUs (AMD EPYC).", "Our DFT code, HSE06 single point with band energies (10 atoms, 4×4×4 k-mesh, bands at 3 k-points): 19 s on 16 vCPUs (AMD EPYC).", "Our DFT code, r²SCAN single point with band energies (10 atoms, 196 k-points, bands at 4 k-points): 6 s on 4 vCPUs (AMD EPYC).", "Our DFT code, r²SCAN DFPT Γ-point phonons, permittivity and Born charges with their ground state (10 atoms, 98 k-points, further k-points of its own for the field's response): 12 s on 16 vCPUs (AMD EPYC).", "pydefect, finite-size charge corrections, 20 runs: 2 to 4 s each on 4 vCPUs, summing to 57 s.", "Its runs, timed or not, include those on the perfect crystal, and the semilocal search for the defect's structures."]}}